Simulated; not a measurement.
{"formula": "Sc7BCl12", "space_group": "R3", "property": "vacancy", "of": {"defect": "Cl vacancy", "site": ["Cl", "9b", 0.0512, 0.1839, 0.8521], "charge": 0}, "method": {"name": "r²SCAN supercell, relaxed in a fixed cell", "program": "dft", "known_error": "In 25 pure metals the vacancy's energy was 0.3 eV from the measured one on average and up to 1.1 eV off, and five vacancies other than O's in compounds with a gap were 0.2 to 1.1 eV too low; no alloy or metallic compound was checked, and of magnetic compounds only two oxides, whose O vacancies were 0.3 and 0.9 eV too high."}, "notes": ["It is in an antiferromagnetic supercell of 80 atoms that repeats every 13.1 Å.", "In the compound the chemical potential of Cl is at most its element's, and wherever it is lower, the vacancy costs less by as much.", "Only the neutral defect was calculated, though in a crystal with a gap a charged one may cost less.", "An element's sites are numbered in the order in which the structure lists them.", "The remaining notes are on the crystal's structure and ground state.", "r²SCAN can choose the wrong magnetic order, or give one to a crystal that really has none."], "caution": "The crystal's structure or ground state is in some doubt; see the notes after the results.", "values": {"formation_energy_with_its_atom_put_in_its_element_eV": 4.36, "the_same_with_no_atom_moved_eV": 4.42, "element_as": "Cl₂ molecules", "change_of_net_moment_muB": 1.0}, "structure": {"cell": {"a": 13.091, "c": 8.915}, "sites": [["Sc", "3a", 0, 0, 0], ["Sc", "9b", 0.0445, 0.164, 0.3705], ["Sc", "9b", 0.1608, 0.1173, 0.6695], ["B", "3a", 0, 0, 0.5155], ["Cl", "9b", 0.0243, 0.5869, 0.1785], ["Cl", "9b", 0.0512, 0.1839, 0.8521], ["Cl", "9b", 0.1063, 0.3575, 0.1896], ["Cl", "9b", 0.1734, 0.1251, 0.1809]], "relaxed_in": "r²SCAN", "starting_structure": "a measured one from the Crystallography Open Database"}, "ground_state": {"method": "r²SCAN", "program": "dft", "energy_above_hull_meV_per_atom": 0, "magnetic_order": "antiferromagnetic"}, "notes_on_the_results": {"notes": ["Of the sites that DFT relaxed, the cheapest is Cl2.", "Relaxing moves the nearest atoms: 3 Sc by 0.07 Å inwards on average.", "The crystal's gap in r²SCAN is 0.31 eV, and the vacancy leaves no level deep in it, and no free electrons or holes. Its filled levels lie in the valence band or near it, so any electrons that it frees lie that low, which doesn't rule out a deep donor.", "A learned potential (PET-OMat) gave DFT its first guesses, and found no other low minimum by pushing the atoms around this vacancy. Also relaxed: Cl4 from its first guess, 0.05 eV higher (its largest move is Sc's 0.46 Å and its shortest new contact is Sc–Sc at 3.33 Å); Cl4 from the undistorted crystal, 0.20 eV higher (its largest move is Cl's 0.07 Å); Cl3, 0.28 eV higher (its largest move is Cl's 0.06 Å); Cl1, 0.28 eV higher.", "The remaining notes are on the crystal's structure and ground state.", "The crystal's relaxation began in space group R-3 with 20 atoms in the primitive cell, and didn't keep that symmetry.", "Without a U, the gap in r²SCAN of a compound with moments on an open d shell can be several times too narrow."]}, "run_times": {"this_property": ["The learned potential PET-OMat, relaxations of a supercell with a vacancy (79 atoms, 4 defect positions): 42 s on 16 vCPUs (AMD EPYC).", "r²SCAN relaxation in a fixed cell, 6 runs (9 k-points, spin-polarised): from 1.8 min (80 atoms, 4 steps) to 7.8 min (79 atoms, 10 steps) on 16 vCPUs (AMD EPYC), summing to 19 min.", "r²SCAN single point, 8 runs (spin-polarised): from 17 s (40 atoms, 18 k-points) to 7.0 min (79 atoms, 3×3×3 k-mesh) on 16 vCPUs (AMD EPYC), summing to 17 min.", "Together these used 9.6 vCPU-hours.", "Its runs, timed or not, include those on the perfect crystal, but not any shared ones behind its element's energy."]}}